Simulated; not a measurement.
{"formula": "MgCo3Al2", "space_group": "P4/mmm", "property": "plasma frequency and Fermi velocity", "method": {"name": "r²SCAN", "program": "The DFT code and BoltzTraP2 26.3.1", "known_error": "In our tests on 28 metals, its plasma frequencies missed the measured ones by 13% in the median and were mostly too high, most of all in the magnets Fe and FeSn, at 1.7 and 2.6 times the measured."}, "notes": ["BoltzTraP2 interpolated the bands from 157 irreducible k-points. The sums over the Fermi surface are at 300 K, without spin–orbit coupling. The plasma frequency is Drude's, unscreened. All electrons are taken to have one mean free path λ, which isn't calculated. Correlations that make electrons heavier are left out.", "These are the figures of the magnetic order that is given, and can change much with that order.", "The remaining notes are on the crystal's structure and ground state.", "r²SCAN puts the magnetic metals Cr, Fe and Co too low in energy beside many of their compounds, so one that has been made can seem unstable, most of all where that element is among its competing phases."], "caution": "The crystal's structure or ground state is in some doubt; see the notes after the results.", "values": {"plasma_frequency_eV": 4.16, "rms_fermi_velocity_1e5_m_per_s": 4.98, "resistivity_times_mean_free_path_1e-16_ohm_m2": 14.6, "lowest_plasma_frequency_eV": 3.56, "highest_plasma_frequency_eV": 4.43, "resistivity_times_mean_free_path_along_best_axis_1e-16_ohm_m2": 12.8, "resistivity_times_mean_free_path_along_worst_axis_1e-16_ohm_m2": 20.8}, "structure": {"cell": {"a": 2.861, "c": 8.811}, "sites": [["Mg", "1a", 0, 0, 0], ["Co", "1d", 0.5, 0.5, 0.5], ["Co", "2h", 0.5, 0.5, 0.1859], ["Al", "2g", 0, 0, 0.3374]], "relaxed_in": "r²SCAN", "starting_structure": "a calculated one from the Alexandria database"}, "ground_state": {"method": "r²SCAN", "program": "dft", "energy_above_hull_meV_per_atom": 111, "magnetic_order": "antiferromagnetic"}, "notes_on_the_results": {"notes": ["The plasma frequency is 4.43 eV in the ab plane and 3.56 along c, with a root mean square of 4.16. On their own k-mesh, these sums have 0.32 states per eV and atom at the Fermi level.", "The resistivity times λ is 12.8 × 10⁻¹⁶ Ω m² in the ab plane and 20.8 along c, with a harmonic mean of 14.6.", "The remaining notes are on the crystal's structure and ground state.", "DFT often gives a metal weak moments that the real one lacks, so this one's may not be real."]}, "run_times": {"this_property": ["r²SCAN single point with band energies, 3 runs (12 atoms, 576 k-points, spin-polarised): from 13 s (bands at 60 k-points) to 28 s (bands at 320 k-points) on 16 vCPUs (AMD EPYC), summing to 58 s.", "BoltzTraP2, band interpolation and Boltzmann transport, 2 runs (12 atoms, 22 bands): 13 s (60 irreducible k-points) and 15 s (157 irreducible k-points) on 4 vCPUs (Intel Xeon).", "Together these used 17 vCPU-minutes."]}}